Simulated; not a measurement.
{"formula": "Yb(NH2)2", "space_group": "I4_1/amd", "property": "dielectric response", "method": {"name": "PBEsol perturbation theory, at 0 K", "program": "dft", "known_error": "In our tests of PBEsol on magnetic insulators, nearly all with a U, the electronic permittivity was typically 17% above the measured one (17 crystals, whose mean errors ran from 5 to 40%), and the static one typically 15% off, mostly too high, and at worst by about 43% (19, many measured at room temperature), but no tested crystal was molecular or hydrogen-bonded."}, "notes": ["HSE06, or a U, can also open a gap in a crystal that is really a metal, and an insulator's response then doesn't apply to it.", "The remaining notes are on the crystal's structure and ground state.", "r²SCAN binds trivalent Yb too weakly, by about 0.6 eV for each Yb atom beyond its usual error, and divalent YbCl₂ by 0.4, in our tests against measurement."], "caution": "The crystal's structure or ground state is in some doubt; see the notes after the results.", "values": {"static_permittivity": null, "electronic_permittivity": null, "ionic_permittivity": null, "refractive_index": null, "principal_refractive_indices": null, "birefringence": null, "reflectance_below_the_gap": null, "electronic_polarisability_Å3_per_formula_unit": null, "static_permittivity_tensor": null, "electronic_permittivity_tensor": null, "born_charges_e": null, "infrared_active_frequencies_cm-1": null, "permittivity_that_each_adds": null, "other_optical_frequencies_cm-1": null, "highest_polar_longitudinal_frequency_cm-1": null}, "structure": {"origin_choice": 2, "cell": {"a": 5.083, "c": 10.605}, "sites": [["Yb", "4a", 0, 0.75, 0.125], ["N", "8e", 0, 0.25, 0.1059], ["H", "16h", 0, 0.0908, 0.5845]], "relaxed_in": "r²SCAN", "starting_structure": "a measured one from the Crystallography Open Database"}, "ground_state": {"method": "r²SCAN", "program": "dft", "energy_above_hull_meV_per_atom": 15, "magnetic_order": "ferromagnetic", "kind_of_order_is_decided_in_this_method": false}, "notes_on_the_results": {"notes": ["No permittivity is given. In r²SCAN the gap is under 0.3 eV, so the crystal was relaxed again in PBEsol. These results are for that crystal, and the structure that is given is the one from which it began. The new cell is 3.0% smaller. In PBEsol the crystal has no gap, so it screens a steady field completely.", "The crystal has no gap in r²SCAN, and a separate run found one of 0.58 eV in HSE06. Most of the net moment is lost in this run of HSE06. That gap is without spin–orbit coupling, which could narrow or close it.", "The remaining notes are on the crystal's structure and ground state.", "The magnetic order is undecided, since no order with opposed spins was tried. DFT often gives a metal weak moments that the real one lacks, so this one's may not be real.", "r²SCAN puts ytterbium's filled 4f states too high, which often closes a gap, and then makes its magnetic order unreliable. In that functional the crystal's electrons nearly fill whole bands, so the real one may well be a semiconductor.", "Its moment on Yb probably comes from its 4f states lying too high, since divalent Yb has none."]}, "run_times": {"this_property": ["PBEsol single point, 2 runs (14 atoms, spin-polarised): 5 s (75 k-points) and 14 s (800 k-points) on 4 vCPUs (AMD EPYC).", "PBEsol relaxation (14 atoms, 288 k-points, spin-polarised, 7 steps): 14 s on 16 vCPUs (Intel Xeon).", "PBEsol single point with band energies (14 atoms, 800 k-points, bands at 153 k-points, spin-polarised): 15 s on 16 vCPUs (Intel Xeon).", "Together these used 9.0 vCPU-minutes."]}}